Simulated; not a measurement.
{"formula": "Ba3Zr2O7", "space_group": "I4/mmm", "property": "point defect", "of": {"defect": "Zr vacancy"}, "method": {"name": "HSE06 supercell at one k-point, with the atoms held where r²SCAN left them after a search in PBEsol, and corrected for its size", "program": "VASP 6.6.1, with our DFT code for the band gap and the permittivities, and pydefect 0.10.1 for the correction", "known_error": "This sort of defect wasn't checked systematically, but donors' levels deeper than 0.1 eV were 0.3 eV from measured ones on average, and anion vacancies' 0.5 eV; it binds localised holes less deeply than our study in r²SCAN, by up to 2 eV in the widest gaps."}, "notes": ["Charges from +2 to −4 were calculated, in a supercell of 108 atoms whose images lie 12.6 Å apart. There, at one mean-value k-point, away from Γ, VASP relaxed 57 defect structures with PBEsol, and then, with r²SCAN, the best at each charge that the defect held. A relaxation stops, often at its first step in the second functional, once it is predicted to gain under 4 meV more in the first or 8 meV in the second, and that gain is counted. One that runs out of steps may have up to 50 meV left. The size correction (after Kumagai and Oba) uses a static permittivity of 24 to 45 by axis.", "At a charge of −2 or above, the vacancy's holes can bond the anions around it in many ways. So further starting structures brought those anions together, or moved one towards the empty site. The most promising new structures, if any, were also relaxed in r²SCAN, and count where it finds them clearly lower. A still lower one isn't ruled out.", "Only the nearest neighbours are listed, so longer bonds may be left out.", "The remaining notes are on the crystal's structure and ground state.", "The gap in r²SCAN is typically 20 to 30% too narrow, by our tests."], "caution": "Some of these results are doubtful; see the notes after them.", "structure": {"cell": {"a": 4.204, "c": 21.853}, "sites": [["Ba", "2a", 0, 0, 0], ["Ba", "4e", 0, 0, 0.186], ["Zr", "4e", 0, 0, 0.4027], ["O", "2b", 0, 0, 0.5], ["O", "4e", 0, 0, 0.307], ["O", "8g", 0, 0.5, 0.0962]], "relaxed_in": "r²SCAN", "starting_structure": "a calculated one from the Materials Project"}, "values": {"host_band_gap_eV": 4.68, "stable_charges": null, "transition_levels": [{"charges": "+2/0", "above_valence_band_eV": null, "below_conduction_band_eV": null}, {"charges": "0/-2", "above_valence_band_eV": 1.48, "below_conduction_band_eV": 3.2}, {"charges": "-2/-4", "above_valence_band_eV": 1.66, "below_conduction_band_eV": 3.03}]}, "ground_state": {"method": "r²SCAN", "program": "our DFT code", "energy_above_hull_meV_per_atom": 0, "magnetic_order": "none"}, "notes_on_the_results": {"notes": ["VASP then ran HSE06 on seven of the defect's structures and on the perfect cell, with the atoms held. Those are the states that were stable in r²SCAN or might become so, and the hybrid hasn't tested any other charge. The valence-band top is the perfect cell's highest level, moved by r²SCAN's step from its k-point to the true top, and the gap of 4.7 eV is HSE06's by our DFT code.", "The study in r²SCAN has these doubts. At a charge of +2, but for the move of the valence-band top to HSE06's, holes are bound hardly more deeply than in the perfect crystal, if at all, and may lie on the host. So that charge isn't counted. By this method a hole also traps itself in the perfect crystal, by 0.53 eV, so no more than the rest of its depth binds it to the defect. Whether a charge more positive than 0 is stable isn't known, since that turns on an energy that this method can't give. The hybrid ran only on its structures, so a level beside a charge of +2 isn't settled here either.", "As the Fermi level rises through the gap, the defect's charge seems to go from +2 to 0, then −2, then −4. (+2/0) isn't settled: at a charge of +1, its electron might trap itself in so polar a crystal, and no distortion that would trap it was calculated. Whatever that state's energy, the charges +2 and 0 cross 0.95 eV above the valence-band top and 3.74 eV below the conduction-band bottom. The charge of 0 may not be stable at all, since the state at a charge of +1 may lie lower. (0/−2) lies 1.48 eV above the valence-band top and 3.20 eV below the conduction-band bottom. It takes more than one electron at once (negative U), and there the charge −1 lies 0.11 eV higher. (−2/−4) lies 1.66 eV above the valence-band top and 3.03 eV below the conduction-band bottom. It takes more than one electron at once, but there the charge −3 lies 0.00 eV higher, so near that a negative U isn't shown.", "Counting from the valence-band top, the study from r²SCAN's energies, in the same gap, has (+2/0) unsettled at 1.02 eV; (0/−3) unsettled at 1.39 eV; (−3/−4) at 1.95 eV. That study's energy at a charge of −3 isn't plain r²SCAN's, whose self-interaction tends to spread a carrier. The trapped hole's energy is taken from its orbital, as calculated in the same structure without that carrier. Not all of that study's levels are settled.", "At a charge of −4, its 6 nearest O (at first 2.09 to 2.13 Å away) move by 0.1 to 0.4 Å outwards. At a charge of −2, one O atom nearby moves 2.9 Å, and then has 1 O at 1.46 Å. At a charge of 0, one O atom nearby moves 1.8 Å, into the empty site, and then has 2 O at 1.48 Å. At a charge of +2, one O atom nearby moves 1.4 Å, and then has 1 O at 1.39 Å, while one other O atom moves 1.2 Å towards the site, and 4 atoms have between them formed 2 O–O bonds of 1.38 Å.", "At a charge of −1, HSE06 leaves a force of 1.8 eV/Å, net of any in the perfect cell, on an atom of a localised state that misses being stable by 0.11 eV, so that state might gain up to some tenths of an eV by relaxing. With self-interaction taken out, the study in r²SCAN traps a hole 1.95 eV from the valence-band top, at a charge of −3. Methods can differ by half an eV or more on such a carrier, even on one structure.", "HSE06 often makes so wide a gap too narrow, by a few tenths of an eV or, in the widest, by over 2 eV, so levels may lie further from one edge or both than is given, and one just inside the true gap may be missed."]}, "run_times": {"this_property": ["Our DFT code, r²SCAN single point (12 atoms, 64 k-points): 7 s on 4 vCPUs (Intel Xeon 6975P-C).", "Our DFT code, HSE06 single point with band energies (12 atoms, 25 k-points, bands at 5 k-points): 49 s on 16 vCPUs (AMD EPYC).", "Our DFT code, r²SCAN single point with band energies (12 atoms, 147 k-points, bands at 4 k-points): 11 s on 4 vCPUs (AMD EPYC).", "Our DFT code, r²SCAN DFPT Γ-point phonons, permittivity and Born charges with their ground state (12 atoms, 64 k-points, further k-points of its own for the field's response): 58 s on 4 vCPUs (AMD EPYC).", "pydefect, finite-size charge corrections, 62 runs: 2 to 4 s each on 4 vCPUs, summing to 2.5 min.", "Its runs, timed or not, include those on the perfect crystal, and the semilocal search for the defect's structures."]}}